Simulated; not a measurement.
{"formula": "AlTa3(PO4)6", "space_group": "R3", "property": "second-order optical susceptibility", "method": {"name": "r²SCAN perturbation theory to third order, for the electrons at low frequency with the ions held", "program": "The DFT code, with our own scripts for the figures over directions", "known_error": "In our tests on 17 crystals with gaps over 1.5 eV in r²SCAN, a main entry was typically 15% from the one measured with infrared light and at worst 3 times it, in NaNO₂, and small entries were far rougher."}, "notes": ["The response has local fields but no excitons, and keeps r²SCAN's own gap, which is about 4.2 eV on its k-mesh, though a mesh can miss the band edges.", "d is half of χ⁽²⁾, in Voigt's notation with x along a and z along c. Symmetry, and Kleinman's at low frequency, gives the entries that aren't listed, and all change sign in the inverted crystal.", "A powder's d is Kurtz and Perry's root mean square over orientations, which ignores phase matching. The largest d is a size, without its sign.", "Miller's ratio is the powder's d over the cube of the mean linear susceptibility.", "The values leave out spin–orbit coupling.", "The remaining notes are on the crystal's structure and ground state.", "In a wide-gap oxide of Ti, V, Nb, Ta, Mo or W, the gap in r²SCAN is typically 0 to 15% below the measured edge of absorption, by our tests."], "structure": {"cell": {"a": 8.584, "c": 22.076}, "sites": [["Al", "3a", 0, 0, 0.0004], ["Ta", "3a", 0, 0, 0.2169], ["Ta", "3a", 0, 0, 0.4994], ["Ta", "3a", 0, 0, 0.7151], ["P", "9b", 0.0045, 0.7272, 0.1042], ["P", "9b", 0.0144, 0.296, 0.6083], ["O", "9b", 0.0183, 0.1975, 0.265], ["O", "9b", 0.0324, 0.2005, 0.5517], ["O", "9b", 0.0357, 0.8303, 0.7633], ["O", "9b", 0.0415, 0.844, 0.0501], ["O", "9b", 0.1641, 0.6927, 0.8294], ["O", "9b", 0.1668, 0.4674, 0.329], ["O", "9b", 0.1645, 0.6966, 0.1156], ["O", "9b", 0.1799, 0.4722, 0.6177]], "relaxed_in": "r²SCAN", "starting_structure": "a guess, made by putting other elements into another crystal's structure, and relaxing or resizing it with learned potentials"}, "values": {"powder_d_pm_per_V": 0.91, "largest_d_with_pump_and_harmonic_polarised_alike_pm_per_V": 1.25, "light_polarised_for_that_d": "at θ = 73° from z and φ = −46° from x", "d_pm_per_V": {"d33": -1.18, "d11": -0.76, "d22": 0.66, "d31": 0.5}, "refractive_indices_for_light_polarised": {"across c": 1.739, "along c": 1.709}, "miller_ratio_pm_per_V": 0.115}, "ground_state": {"method": "r²SCAN", "program": "dft", "energy_above_hull_meV_per_atom": 0, "magnetic_order": "none"}, "run_times": {"this_property": ["r²SCAN DFPT Raman tensors and χ⁽²⁾ with their ground state (34 atoms, 2×2×2 k-mesh, further k-points of its own for the field's response): 2.4 min on 16 vCPUs (Intel Xeon)."]}}